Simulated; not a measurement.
{"formula": "MgPd6Sb", "space_group": "P4/mmm", "property": "orbital make-up of the electronic states", "method": {"name": "r²SCAN, with Löwdin's projections of the states", "program": "our DFT code", "known_error": "In our tests on 61 crystals, our DFT code and VASP agreed within 0.05 eV on a centre and 1 point on a share nine times in ten, but another choice of orbitals often changes a share by 10 to 60% of itself, and typically moves a centre by 0.1 eV, or by 0.3 for an early metal's d and 0.7 for a metal's p."}, "notes": ["Our DFT code projects the states on free atoms' orbitals, made orthogonal by Löwdin's method, and our own script averages over energy, so counts and shares are approximate.", "A shell's centre is the mean energy of the middle 80% of its filled states, over all its element's atoms, and its marks are the means around their 10% and 90% points. Its count includes its share of the bonds, so a formally empty shell has one too.", "Energies are from the Fermi level, and states are counted down to −12 eV, or −17 for Sb 5s and Sb 5p. A shell may have gaps between its marks, so its centre is a mean and needn't be a level. Weight in a distant band can pull a mark far out, and the centre too.", "Densities of states are of both spins, and are converged to about 5%, except beside narrow peaks and in dips. Those at the Fermi level are averaged over about 0.1 eV, so beside a steep edge they take in its tail.", "The rest of the states lies in shells that aren't named, such as most elements' outer s, or in no orbital, as between the atoms. Most metals' empty p shells aren't projected on, so their neighbours' counts and shares take in part of that weight.", "These states are calculated without spin–orbit coupling, which would split Sb 5p."], "structure": {"cell": {"a": 5.577, "c": 4.031}, "sites": [["Mg", "1a", 0, 0, 0], ["Pd", "2f", 0, 0.5, 0], ["Pd", "4k", 0.2486, 0.2486, 0.5], ["Sb", "1c", 0.5, 0.5, 0]], "relaxed_in": "r²SCAN", "starting_structure": "a calculated one from the Alexandria database"}, "values": {"filled_shells": {"Pd 4d": {"electrons_per_atom": 9.4, "centre_eV": -2.63, "lower_mark_eV": -4.5, "upper_mark_eV": -0.9}, "Sb 5s": {"electrons_per_atom": 1.6, "centre_eV": -9.7, "lower_mark_eV": -11.3, "upper_mark_eV": -1.1}, "Sb 5p": {"electrons_per_atom": 3.0, "centre_eV": -4.91, "lower_mark_eV": -6.2, "upper_mark_eV": -1.8}}, "states_at_the_fermi_level_per_eV_per_atom": 0.54, "mean_states_per_eV_per_atom_in_ranges_from_the_fermi_level": {"−1.5 to 0 eV": 1.21, "−0.3 to 0 eV": 0.85, "0 to 0.3 eV": 0.31, "0 to 1.5 eV": 0.31}, "shares_at_the_fermi_level_percent": {"Pd 4d": 74, "Sb 5p": 6, "Sb 5s": 1, "the rest": 20}, "states_at_the_fermi_level_per_eV_per_atom_of_its_element": {"Pd 4d": 0.53, "Sb 5s": 0.022, "Sb 5p": 0.27}}, "ground_state": {"method": "r²SCAN", "program": "our DFT code", "energy_above_hull_meV_per_atom": 2, "magnetic_order": "none"}, "notes_on_the_results": {"notes": ["Within 1.5 eV of the Fermi level the density of states, per eV and atom and averaged over about 0.1 eV, is highest (2.12) at −1.25 eV. Within 1.5 eV of the Fermi level it is lowest (0.21) at +0.35 eV."]}, "run_times": {"this_property": ["Our DFT code, r²SCAN single point with density of states (8 atoms, 441 k-points, 2,304-point k-mesh for the density of states): 14 s on 16 vCPUs (AMD EPYC)."]}}